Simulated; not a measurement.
{"formula": "BiInS2", "space_group": "R-3m", "property": "surface energy and work function", "of": {"face": "(0 1 -1 2)", "termination": "S, with BiIn at 0.68 Å beneath it as cut"}, "method": {"name": "r²SCAN+rVV10 on a slab", "program": "dft", "known_error": "In our r²SCAN tests, work functions were 0.2 eV too low on average and up to 0.7 (37 faces of 16 crystals), and five elements' mean surface energies within 21% of measurement; compounds' are untested."}, "notes": ["The surface stress is rough: in our test on one face of a metal, it went from 0.8 to 1.9 N/m with the mesh and the thickness.", "The cut breaks 6.2 In–S (2.60 Å) bonds per nm², for the two new faces together.", "The slab is bare and stoichiometric. A learned potential (PET-OMat) chose its cut and starting positions, from which r²SCAN+rVV10 relaxed it, with its middle held. A reconstruction may have been missed, and no other thickness was tried.", "The values leave out spin–orbit coupling."], "caution": "Some of these results are doubtful; see the notes after them.", "values": {"surface_energy_J_per_m2": 0.39, "work_function_eV": 4.61, "tensile_surface_stress_averaged_over_directions_N_per_m": -0.1, "outer_atoms_move_out_from_slab_middle_A": {"S": 0.1}}, "structure": {"cell": {"a": 3.726, "c": 25.308}, "sites": [["Bi", "3a", 0, 0, 0], ["In", "3b", 0, 0, 0.5], ["S", "6c", 0, 0, 0.109]], "relaxed_in": "r²SCAN+rVV10", "starting_structure": "a calculated one from the Alexandria database", "slab": {"atoms": 20, "thickness_A": 15.6, "surface_cell": {"a": 3.73, "b": 8.71, "gamma": 90.0}}}, "ground_state": {"method": "r²SCAN+rVV10", "program": "dft", "energy_above_hull_meV_per_atom": 30, "magnetic_order": "none"}, "notes_on_the_results": {"notes": ["The atoms of so soft a crystal can stay where the learned potential left them, with forces under the limit, so the outer atoms' moves are unsure.", "The final run, on a finer mesh than the relaxation's, leaves forces of up to 0.14 eV/Å, so the moves are rough."]}, "run_times": {"this_property": ["The learned potential PET-OMat, first guess at the structure, which DFT may not use (4 atoms): 9 s on 4 vCPUs (AMD EPYC).", "The learned potential PET-OMat, screening and relaxations of candidate slabs, 3 runs (at most 112 atoms): from 51 s (1 face) to 3.2 min (12 faces) on 16 vCPUs (AMD EPYC), summing to 5.6 min.", "r²SCAN+rVV10 relaxation in a fixed cell, 5 runs (cell with vacuum): from 4 s (8 atoms, 100 k-points, 4 steps) to 49 s (40 atoms, 25 k-points, 9 steps) on 16 vCPUs, summing to 2.6 min.", "r²SCAN+rVV10 single point, 6 runs: from 10 s (16 atoms, 135 k-points, cell with vacuum) to 99 s (40 atoms, 56 k-points, cell with vacuum) on 16 vCPUs, summing to 3.8 min.", "r²SCAN+rVV10 single point, 3 runs: from 22 s (8 atoms, 225 k-points, cell with vacuum) to 61 s (4 atoms, 2,205 k-points) on 4 vCPUs (Intel Xeon), summing to 1.9 min.", "Together these used 3.3 vCPU-hours.", "These runs were for 5 cuts of its faces together."]}}